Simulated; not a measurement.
{"formula": "LaMgON", "space_group": "Pmc2_1", "property": "refractive index and optical absorption", "method": {"name": "r²SCAN by independent particles, moved to HSE06's gap, without excitons, local fields, phonons or spin–orbit coupling", "program": "dft", "known_error": "In our tests on 54 crystals with direct gaps over 1.2 eV, it missed the refractive index measured below the gap by 3% on average, while Abbe numbers were about a quarter too high, and absorption near the edge was often only half the measured."}, "notes": ["r²SCAN misplaces the f levels of La, so the transitions from or to them are unreliable.", "The onsets share the error of HSE06's gap. In our tests on 150 semiconductors to which it gave 1 to 4 eV, HSE06 missed the measured gap by 0.3 eV on average, and was up to about 1 eV too narrow in ionic ones.", "The remaining notes are on the crystal's structure and ground state.", "The gap in r²SCAN is typically 20 to 30% too narrow, by our tests."], "values": {"refractive_index_at_long_wavelengths": 2.22, "electronic_permittivity": 4.91, "refractive_index_at_589_nm": 2.37, "refractive_index_at_589_nm_by_polarisation": {"along a": 2.32, "along b": 2.37, "along c": 2.41}, "birefringence_at_long_wavelengths": 0.057, "birefringence_at_589_nm": 0.084, "abbe_number": null, "onset_of_direct_absorption_at_1_per_μm_eV": 2.34, "onset_above_band_gap_eV": 0.34, "onset_of_direct_absorption_at_10_per_μm_eV": 3.61, "direct_absorption_at_589_nm_per_μm": 0, "efficiency_of_an_ideal_solar_cell_0.5_μm_thick_by_direct_absorption_percent": 13.4}, "structure": {"cell": {"a": 3.982, "b": 6.023, "c": 5.467}, "sites": [["La", "2a", 0, 0.2115, 0], ["Mg", "2b", 0.5, 0.3159, 0.4831], ["O", "2b", 0.5, 0.379, 0.1256], ["N", "2a", 0, 0.1822, 0.5398]], "relaxed_in": "r²SCAN", "starting_structure": "a calculated one from the Open Quantum Materials Database"}, "ground_state": {"method": "r²SCAN", "program": "dft", "energy_above_hull_meV_per_atom": 147, "magnetic_order": "none"}, "notes_on_the_results": {"notes": ["Every transition is moved up by 0.62 eV, which makes the least direct gap 2.11 eV, as in HSE06. The band gap in HSE06 is 2.00 eV, and without phonons nothing is absorbed between the two.", "The transition across r²SCAN's least direct gap, at Γ, is weak: its Kane energy 2|p|²/m is 0.38 eV, as a mean over polarisations (0.00 along a, 0.00 along b and 1.1 along c). The first transition at that point whose mean Kane energy is 1 eV or more lies 0.95 eV higher.", "Some polarisation reaches 1 per μm at 2.14 eV, and at 3.04 eV all of them do, a spread of 0.90 eV. By axis, it is first reached at 3.04 eV along a, 2.59 eV along b and 2.14 eV along c.", "Up to 9 eV, the mean ε₂, smoothed by 0.1 eV, has peaks of 6.2 at 5.4 eV and 5.7 at 7.2 eV.", "The mean index rises by 0.0944 from 656 to 486 nm, for an Abbe number of 14.5, which doesn't count, since the crystal absorbs at or near those wavelengths.", "Sunlight (AM1.5G) offers 14.6 mA/cm² above the band gap of 2.00 eV, of which a film 500 nm thick on a mirror, with no reflection at its front, absorbs 8.7 by direct transitions. With only the radiative loss of a perfect absorber with that gap, a film's efficiency would be 13.4%."]}, "run_times": {"this_property": ["HSE06 single point with band energies (8 atoms, 175 k-points, bands at 4 k-points): 22 s on 16 vCPUs (AMD EPYC).", "r²SCAN single point with independent-particle optics (8 atoms, 128 k-points, 84 bands, k·p interpolation between the k-points): 45 s on 4 vCPUs (AMD EPYC).", "r²SCAN single point with independent-particle optics (8 atoms, 128 k-points, 1 k-point for the optics, 36 empty bands): 16 s on 4 vCPUs (AMD EPYC).", "Together these used 9.9 vCPU-minutes."]}}